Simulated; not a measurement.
{"formula": "AgZn(SO4)2", "space_group": "C2/m", "property": "electric field gradients and quadrupole couplings", "method": {"name": "r²SCAN", "program": "dft", "known_error": "In our tests on 74 crystals, none a known magnet or with a U, 83 quadrupole couplings lay typically 10% from the measured ones, but small ones can be far off, and in four salts with nearly degenerate d orbitals Fe's Mössbauer splittings were mostly 1.6 to 3 times too large."}, "notes": ["The gradients are for atoms at rest. Vzz is the tensor's principal value of largest size. A coupling is the size of eQVzz/h, for the isotope's tabulated quadrupole moment Q (Stone, IAEA, INDC(NDS)-0833, 2021). A site's number counts its element's sites in the structure's order.", "The gradients are those of the magnetic state, whose order, uneven filling of the orbitals or slight distortion can give a site a gradient or an asymmetry that the structure's symmetry forbids. Where it makes a site's atoms differ, the largest is given. An NQR line leaves out the hyperfine field of that order, which would split it.", "The remaining notes are on the crystal's structure and ground state.", "r²SCAN can choose the wrong magnetic order, or give one to a crystal that really has none."], "caution": "The crystal's structure or ground state is in some doubt; see the notes after the results.", "structure": {"cell": {"a": 8.066, "b": 5.295, "c": 6.884, "beta": 92.79}, "sites": [["Ag", "2a", 0, 0, 0], ["Zn", "2c", 0, 0, 0.5], ["S", "4i", 0.3478, 0, 0.2678], ["O", "4i", 0.2392, 0, 0.4307], ["O", "4i", 0.2575, 0, 0.075], ["O", "8j", 0.0443, 0.2711, 0.7226]], "relaxed_in": "r²SCAN", "starting_structure": "a calculated one, made by putting other elements into a structure from the Materials Project or the Crystallography Open Database and relaxing it with the learned potential PET-OMat"}, "values": {"sites": {"Ag": {"Vzz_1e21_V_per_m2": 12.7, "asymmetry": 0.4}, "Zn": {"Vzz_1e21_V_per_m2": -2.66, "asymmetry": 0.13, "Vzz_axis": "towards a neighbouring O", "isotope": "67Zn", "quadrupole_coupling_size_MHz": 7.85, "highest_NQR_line_MHz": 2.35}, "S": {"Vzz_1e21_V_per_m2": -0.3, "asymmetry": 0.12, "isotope": "33S", "quadrupole_coupling_size_MHz": 0.501, "highest_NQR_line_MHz": 0.251}, "O1": {"Vzz_1e21_V_per_m2": 14.2, "asymmetry": 0.29, "isotope": "17O", "quadrupole_coupling_size_MHz": 8.8, "highest_NQR_line_MHz": 2.6}, "O2": {"Vzz_1e21_V_per_m2": 13.9, "asymmetry": 0.65, "isotope": "17O", "quadrupole_coupling_size_MHz": 8.6, "highest_NQR_line_MHz": 2.41}, "O3": {"Vzz_1e21_V_per_m2": 13.9, "asymmetry": 0.43, "isotope": "17O", "quadrupole_coupling_size_MHz": 8.6, "highest_NQR_line_MHz": 2.49}}}, "ground_state": {"method": "r²SCAN", "program": "dft", "energy_above_hull_meV_per_atom": 7, "magnetic_order": "antiferromagnetic"}, "notes_on_the_results": {"notes": ["The remaining notes are on the crystal's structure and ground state.", "Without a U, the gap in r²SCAN of a compound with moments on an open d shell can be several times too narrow."]}, "run_times": {"this_property": ["r²SCAN single point with electric field gradients (24 atoms, 294 k-points, spin-polarised): 68 s on 16 vCPUs (AMD EPYC)."]}}